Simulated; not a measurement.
{"formula": "BaLaZn10", "space_group": "Pmmm", "property": "optical response and colour of a metal", "method": {"name": "r²SCAN", "program": "dft", "known_error": "In our tests on 21 metals, its reflectance near 633 nm missed the measured one by 4 percentage points in the median, but by 19 to 28 in copper, TiN and AuAl₂, and in an earlier test by 38 in VN."}, "notes": ["The spectrum is that of independent particles, without local fields or spin–orbit coupling. The free electrons' damping isn't calculated, but taken as 0.1 eV. The transitions between bands are smeared by 0.1 eV, and their lifetimes, which would smooth peaks and dips, are left out.", "A reflectance is a flat surface's at normal incidence, and the colour is that of its mirror reflection in daylight. They and ε are means over polarisations. The film is free-standing and has that mean ε, and the sunlight is AM1.5G. The sphere is far smaller than the wavelength, and a value for a range is a mean over photon energy. The dip is the lowest clear local minimum from 390 to 750 nm, and its place is only rough.", "r²SCAN misplaces the f levels of La, so the transitions from or to them are unreliable.", "The lowest plasmon is taken as the first energy at which ε₁ rises through zero with an ε₂ under 2, or under 5 if that zero is sharp. The strongest peak of energy loss can lie far higher. Over 8 eV ε₁ often grazes zero, so the plasmon can be many eV wide, and another zero could have counted. Its energy hasn't been tested against measurement."], "structure": {"cell": {"a": 4.217, "b": 5.542, "c": 9.609}, "sites": [["Ba", "1a", 0, 0, 0], ["La", "1g", 0, 0.5, 0.5], ["Zn", "1d", 0.5, 0, 0.5], ["Zn", "1f", 0.5, 0.5, 0], ["Zn", "2q", 0, 0, 0.3364], ["Zn", "2r", 0, 0.5, 0.171], ["Zn", "4v", 0.5, 0.2594, 0.2627]], "relaxed_in": "r²SCAN", "starting_structure": "a calculated one from the Alexandria database"}, "values": {"unscreened_plasma_energy_of_free_electrons_eV": 4.48, "least_unscreened_plasma_energy_over_polarisations_eV": 3.89, "polarisation_of_plasmon_and_onset": "along a", "lowest_plasmon_eV": 11.27, "interband_onset_eV": null, "reflectance_percent": {"450 nm": 65, "550 nm": 66, "633 nm": 62, "650 nm": 61}, "permittivity_at_633_nm": {"ε1": -2.3, "ε2": 31}, "dip_in_reflectance": {"wavelength_nm": 660, "reflectance_percent": 60}, "interband_ε2": {"0.5 eV": 63, "0.75 eV": 46, "1 eV": 32, "1.25 eV": 34, "1.5 eV": 34, "2 eV": 32, "3 eV": 12, "5 eV": 4.9}, "plasmonic_quality_−ε1/ε2_at_633_nm": 0.07, "colour_CIELAB": {"L*": 85, "a*": -3, "b*": 1, "C*": 3}, "sunlight_absorbed_by_an_opaque_piece_percent": 35, "daylight_through_a_10_nm_film_percent": 15, "width_of_hyperbolic_range_eV": 0.0, "absorption_of_a_small_sphere_in_water_um2_per_um3": {"400 to 700 nm": 13, "700 to 1350 nm": 4.3}, "mean_interband_ε2_from_800_to_2500_nm": 40}, "ground_state": {"method": "r²SCAN", "program": "dft", "energy_above_hull_meV_per_atom": 39, "magnetic_order": "none"}, "notes_on_the_results": {"notes": ["The free electrons' plasma energy is 4.48 eV (5.3 along a, 4.1 along b and 3.9 along c). The plasmon is given for light polarised along a, where the crystal conducts best. With the transitions between bands, the lowest plasmon lies at 11.27 eV, where that polarisation's ε₁ rises through zero and ε₂, with the free electrons' part, is 0.67.", "For light polarised along a, the ε₂ of the transitions between bands is already over 1 at 0.3 eV, the lowest energy that is looked at, so no onset is given. A clear window, in which it stays under 1 just above the plasmon, is looked for only where the plasmon lies under 5 eV.", "At 633 nm, depending on the polarisation, it reflects 61% along a, 62% along b and 63% along c, a contrast of 2 points.", "The absorption of a small sphere of it in water has no strong, clear peak between 0.5 and 5 eV, but rises to 95 μm² per μm³ by 5 eV. The sphere's plasmon needs ε₁ near −3.5 and a small ε₂.", "From 1.06 eV to 1.47 eV, ε₁ is negative for one polarisation and positive for another, and that is the widest of several such stretches. But to count as hyperbolic it has to be larger in size than ε₂ in both, and no such range is 0.05 eV wide. Within that stretch it comes nearest at 1.20 eV, where ε is −10 + 35i along a, 4.1 + 35i along b and 1.7 + 35i along c."]}, "run_times": {"this_property": ["r²SCAN single point with independent-particle optics (12 atoms, 240 k-points, 60-point k-mesh for the optics, 156 bands, k·p interpolation between the k-points): 2.9 min on 4 vCPUs (AMD EPYC)."]}}